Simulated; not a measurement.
{"fragment": "SiH3Cl", "formula": "SiH3Cl", "covered_by": "acac*, 5 in the cell, or 3.4 a nm²", "abbreviations": {"acac": "acetylacetonate, C5H7O2"}, "face": "CoSi₂(111)", "about": "Part of a network of reactions for the thermal atomic layer deposition of CoSi2 on itself. The slab was cut from the crystal at rev-vdW-DF2's lattice (a = 5.349 Å), and is 10.7 Å thick, with its lowest 50% of atoms held and Si outermost. In rev-vdW-DF2 it had the lowest surface energy of 18 endings of 9 low-index faces that aren't polar, each in its smallest cell, at chemical potentials midway between those of the film's equilibria with its two neighbouring solids. In rev-vdW-DF2's tests of this slab with Cl, CO and an adatom, a finer k-mesh than the energies' moved an energy of adsorption by up to 0.02 eV (1.6%), a wider cell (where the site was the same) by 0.01 eV (1.2%), and more held layers by 0.09 eV (7.5%), where the percentages are of those energies' mean size.", "method": "Plane-wave PAW DFT in our DFT code. rev-vdW-DF2 made the structures and vibrations, from starts that learned potentials proposed, and r²SCAN+rVV10, optB88-vdW and RPBE are single points on those structures. optB88-vdW is close kin to rev-vdW-DF2, so their agreement shows little. RPBE has no dispersion, so it binds large fragments too weakly, to the slab and to each other. A star marks what is adsorbed. Energies are electronic, with no zero-point energy unless they say so. PET-MAD ran with D3 dispersion. The slab is Co48Si96, with its lowest 72 atoms held, in a cell of 1.49 nm² by 32.5 Å, with a dipole correction. Its k-mesh is 2×2 shifted for structures and 3×3 shifted for energies, which are extrapolated from a Gaussian smearing of 0.2 eV. Each energy had a search for lower electronic states. rev-vdW-DF2's also tested for a magnet, and the other methods have spin only where it found one. In a bond or a structure the slab's atoms are marked (s) and the layer's (l), and z is from the slab's highest atom under the layer alone. Atoms count as bonded within 1.22 times the sum of their covalent radii plus 0.1 Å, and hollows of different stacking aren't told apart. Wavenumbers are with the slab held still, so by the reduced mass the stretch of a bond to one of its atoms is too low, by up to about half where that atom is much the lighter. The layer is held still too, so the stretch of a heavy atom's bond to one of its light atoms can be several times too low. The layer's copies are spectators, and whatever the equation names is added to them. Every structure has that same count, which stay whole on the slab but are arranged anew, and its energy is taken against the layer alone, as its own search arranged it, which needn't be the lowest way. What is added can squeeze the spectators into the rest of a small cell, which can cost more than on a wide face at this coverage. Only a metal atom that is added, bare or in a complex, may bond to spectators, and not if one of its ligands is their like. Any other bond to one counts as another species, and so as another step. Whether such a layer would form, or last at a process's temperature, isn't tested here.", "the_layer_alone_in_rev-vdW-DF2": {"copies_by_their_bonds": {"O to 1 Si (×2)": 5}}, "known_errors": ["Against 9 binding energies of H, O and small molecules on Ru, Rh and Ir, derived from measurements, the mean absolute error was 0.33 eV (29% of the mean size) in rev-vdW-DF2, 0.49 (43%) in r²SCAN+rVV10, 0.33 (29%) in optB88-vdW and 0.29 (25%) in RPBE. In rev-vdW-DF2, all of them were too strong. RPBE's error is mostly that of NH₃ and two alkanes, which it binds too weakly or not at all. In rev-vdW-DF2, 7 differences between them of over 0.2 eV (0.61 on average) were 25% off, and 100% had the right sign. So rev-vdW-DF2 missed our pass mark (0.2 eV and 25%, with differences under 50% off and 85% right in sign). Trends between faces are barely tested. No measured case had a halogen, a precursor or a large ligand, or was on Mo or a compound.", "That check is of clean faces. Among spectators only two values were checked, water's binding among O on Ru and CO's barrier to burning among O on Rh (with 0.44 of a layer, against the measured 0.5), and the mean absolute error was 0.18 eV (20% of the mean size) in rev-vdW-DF2, 0.33 (37%) in r²SCAN+rVV10, 0.18 (21%) in optB88-vdW and 0.27 (30%) in RPBE. These are too few for a pass.", "A lower arrangement may exist. A fragment that is no step's reactant has seldom had such a start.", "Of 161 random states and tops on covered faces, a search twice as long from another seed found one lower by over 0.1 eV for 29 (18%), by 1.12 eV at most, and only a higher one for 25. It found one for 1 of the 2 that had none.", "In 14 random cases with no spin in the narrower cells, VASP's r²SCAN+rVV10 gave the saddles' heights over their two ends within 0.008 eV of this program's on average (1.0% of their mean size), and 0.04 eV at worst."], "search": "The learned potential PET-MAD relaxed 56 starts, and then 32 changes to the lowest. The starts brought the free molecule down onto the layer or into a hole in it, or took its poses from the clean face, so a lower form may lie behind a barrier. Some were set aside, as two spectators came within bonding distance (1 start). Another learned potential relaxed the lowest again. DFT relaxed 4 of the proposed structures.", "reaction": "SiH3Cl(g) → SiH3Cl*", "its_energy_eV": {"covered": {"rev-vdW-DF2": -0.23, "r²SCAN+rVV10": -0.25, "optB88-vdW": -0.31, "RPBE": 0.12, "range": "0.43 eV, 189% of their mean size (0.08 eV without RPBE)", "signs": "differ, but only by RPBE's"}, "clean": {"rev-vdW-DF2": -0.29, "r²SCAN+rVV10": -0.29, "optB88-vdW": -0.36, "RPBE": 0.14}}, "rise_from_the_clean_face_eV": {"rev-vdW-DF2": 0.06, "r²SCAN+rVV10": 0.04, "optB88-vdW": 0.05, "RPBE": -0.02, "range": "0.08 eV, of values near zero (0.02 eV without RPBE)", "signs": "too near zero to tell"}, "in_rev-vdW-DF2": {"bonded": "it lies clear of the slab", "bonded_on_the_clean_face": "no bond to the slab", "bonds_to_the_slab_Å": "none, and the nearest contact is 5.59 Å", "own_bonds_Å": {"Si1–H2": 1.48, "Si1–H3": 1.49, "Si1–H4": 1.48, "Si1–Cl5": 2.08}, "bader_charge_e": -0.01, "bader_charges_e": {"Si1": 2.69, "H2": -0.64, "H3": -0.65, "H4": -0.65, "Cl5": -0.76}, "work_function_eV": {"the_layer_alone": 2.62, "with_it": 3.0}, "wavenumbers_cm-1": "16 22 43 58 77 85 512 650 656 899 909 919 2179 2204 2221", "to_the_nearest_spectators_Å": ["H4–H(l) 2.31", "H2–H(l) 2.48", "Si1–C(l) 3.51"], "structure_Å": "Si1 0.00 0.00 6.36; H2 1.22 -0.63 5.79; H3 0.22 1.45 6.61; H4 -1.18 -0.21 5.48; Cl5 -0.41 -0.92 8.17; H(l) -2.57 -1.64 4.30; H(l) 2.78 -2.06 4.51; C(l) 0.58 1.34 3.16"}, "notes": ["Some of the clean face's values are from a cell of another width."], "run_times": ["a search for a fragment's layers with the learned potential PET-MAD (270 atoms): 12,859 s on 16 vCPUs (AMD EPYC).", "anneals by molecular dynamics, and relaxations with a learned potential, and not DFT (214 atoms): 112 s on one shared H100.", "relaxations with a learned potential, and not DFT, 2 runs (214 to 219 atoms): 5 to 7 s each on one shared H100.", "rev-vdW-DF2 relaxation of a slab in our DFT code, 8 runs (214 to 219 atoms): 629 to 966 s each on 16 vCPUs (AMD EPYC, Intel Xeon).", "rev-vdW-DF2 single point on a slab in our DFT code, with a search for lower electronic states, 2 runs (214 to 219 atoms): 589 to 761 s each on 32 vCPUs (AMD EPYC).", "a search for a fragment's poses with the learned potential PET-MAD (149 atoms): 309 s on 16 vCPUs (Intel Xeon).", "a search for a fragment's poses among spectators with the learned potential PET-MAD (219 atoms): 1,815 s on 16 vCPUs (Intel Xeon).", "r²SCAN+rVV10 single point on a slab in our DFT code, with a search for lower electronic states, 2 runs (214 to 219 atoms): 324 to 1,009 s each on 32 vCPUs (AMD EPYC, Intel Xeon).", "optB88-vdW single point on a slab in our DFT code, with a search for lower electronic states, 2 runs (214 to 219 atoms): 88 to 90 s each on 32 vCPUs (AMD EPYC).", "RPBE single point on a slab in our DFT code, with a search for lower electronic states, 2 runs (214 to 219 atoms): 63 to 95 s each on 32 vCPUs (AMD EPYC, Intel Xeon).", "rev-vdW-DF2 single point on a slab in our DFT code, with a search for lower electronic states (214 atoms): 65 s on 16 vCPUs (AMD EPYC).", "rev-vdW-DF2 force constants of an adsorbate by finite differences in our DFT code (219 atoms): 1,236 s on 16 vCPUs (Intel Xeon)."]}